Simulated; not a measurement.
{"formula": "CeRhPbH2", "space_group": "P6_3/mmc", "property": "magnetic ground state among collinear orders", "method": {"name": "r²SCAN", "program": "dft", "known_error": "On compounds of Ce, Yb and the actinides in our tests, it told rightly whether a magnet has a net moment or is an antiferromagnet in 29 of 41, and gave moments to 30 of 43 that have no magnetic order. Its competing phases and elements may have used any of our builds. Put on one zero, their energies agreed within 0.13 meV per atom in nine of ten, but about one magnetic run in fifty ended in another state."}, "notes": ["The moments are spins alone, and a site's is that within a sphere whose radius is about 0.4 of its atom's shortest bond.", "The values with spin–orbit coupling rest on a further run, with no atom moved and the spins started along c. All the others leave it out. A small change in Ce's spin doesn't show that the coupling matters little.", "r²SCAN leaves the 4f electron of trivalent Ce at the Fermi level, which can make an insulator a metal. A partly filled 4f shell has several states in r²SCAN, and a calculation can end in one that is up to 0.1 eV per atom above the lowest.", "r²SCAN can give a metal moments that are too large, or that the real one lacks, and can choose the wrong order.", "The moment on Ce is the spin alone, without the orbital moment, which opposes the spin and is usually larger."], "caution": "Some of these results are doubtful; see the notes after them.", "values": {"magnetic_order": "ferromagnetic", "kind_of_order_is_decided_in_this_method": false, "net_moment_μB_per_formula_unit": 1.15, "magnetisation_T": 0.17, "site_moments_μB": {"Ce": 0.98}, "spin_polarisation_at_fermi_level_percent": -2, "with_spin_orbit": {"sizes_of_spin_moments_μB": {"Ce": 0.99}, "net_spin_moment_μB_per_formula_unit": 1.24}, "without_it_on_the_same_k_points": {"sizes_of_spin_moments_μB": {"Ce": 1.0}, "net_spin_moment_μB_per_formula_unit": 1.29}, "list_of_orders": [{"order": "spins opposed in none of the Ce–Ce pairs at 4.16 Å and 2/3 at 4.68 Å", "energy_meV_per_magnetic_atom": -2.0}, {"order": "spins opposed in half of the Ce–Ce pairs at 4.16 Å and 2/3 at 4.68 Å", "energy_meV_per_magnetic_atom": -0.9}, {"order": "parallel spins", "energy_meV_per_magnetic_atom": 0}, {"order": "spins opposed in half of the Ce–Ce pairs at 4.16 Å and none at 4.68 Å", "energy_meV_per_magnetic_atom": 2.3}, {"order": "spins opposed in all of the Ce–Ce pairs at 4.16 Å and 2/3 at 4.68 Å", "energy_meV_per_magnetic_atom": 3.2}]}, "structure": {"cell": {"a": 4.677, "c": 8.311}, "sites": [["Ce", "2a", 0, 0, 0], ["Rh", "2c", "1/3", "2/3", 0.25], ["Pb", "2d", "1/3", "2/3", 0.75], ["H", "4f", "1/3", "2/3", 0.047]], "relaxed_in": "r²SCAN", "starting_structure": "a calculated one, made by putting other elements into a structure from the Materials Project or the Crystallography Open Database and relaxing it with the learned potential PET-OMat"}, "ground_state": {"method": "r²SCAN", "program": "dft", "energy_above_hull_meV_per_atom": 0}, "notes_on_the_results": {"notes": ["By their coarse meshes of k-points, the list's energies can be several meV off.", "The polarisation is averaged over about 0.1 eV, and is negative since it favours the minority spin.", "The magnetic order is undecided, since the lowest states are too close to rank with confidence. One of them has opposed spins and no net moment, and the values are for another.", "This is the lowest state found from seven collinear starts. The list's distances and energies, per Ce, are from rougher runs with fewer k-points, on the structure relaxed from parallel spins. With the full k-points, and relaxed only where that promised a gain, the best other state lies 0.2 meV per Ce higher. The list leaves out further states, from +8.7 up."]}}